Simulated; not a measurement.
{"formula": "Y3Ni4Ga4", "space_group": "Immm", "property": "orbital make-up of the electronic states", "method": {"name": "r²SCAN, with Löwdin's projections of the states", "program": "our DFT code", "known_error": "In our tests on 61 crystals, our DFT code and VASP agreed within 0.05 eV on a centre and 1 point on a share nine times in ten, but another choice of orbitals often changes a share by 10 to 60% of itself, and typically moves a centre by 0.1 eV, or by 0.3 for an early metal's d and 0.7 for a metal's p."}, "notes": ["Our DFT code projects the states on free atoms' orbitals, made orthogonal by Löwdin's method, and our own script averages over energy, so counts and shares are approximate.", "A shell's centre is the mean energy of the middle 80% of its filled states, over all its element's atoms, and its marks are the means around their 10% and 90% points. Its count includes its share of the bonds, so a formally empty shell has one too.", "Energies are from the Fermi level, and states are counted down to −12 eV, or −17 for Y 4d, Ga 4s and Ga 4p. A shell may have gaps between its marks, so its centre is a mean and needn't be a level. Weight in a distant band can pull a mark far out, and the centre too.", "Densities of states are of both spins, and are converged to about 5%, except beside narrow peaks and in dips. Those at the Fermi level are averaged over about 0.1 eV, so beside a steep edge they take in its tail.", "The rest of the states lies in shells that aren't named, such as most elements' outer s, or in no orbital, as between the atoms. Most metals' empty p shells aren't projected on, so their neighbours' counts and shares take in part of that weight.", "The d shell of Y is wide enough to take in part of the neighbours' states, so its weight in the filled states and at the Fermi level can be too high."], "caution": "The crystal's structure or ground state is in some doubt; see the notes after the results.", "values": {"filled_shells": {"Y 4d": {"electrons_per_atom": 2.0, "centre_eV": -2.43, "lower_mark_eV": -6.6, "upper_mark_eV": -0.3}, "Ni 3d": {"electrons_per_atom": 8.9, "centre_eV": -1.89, "lower_mark_eV": -3.0, "upper_mark_eV": -1.0}, "Ga 4s": {"electrons_per_atom": 1.2, "centre_eV": -6.85, "lower_mark_eV": -8.5, "upper_mark_eV": -3.0}, "Ga 4p": {"electrons_per_atom": 2.5, "centre_eV": -2.6, "lower_mark_eV": -5.4, "upper_mark_eV": -0.5}}, "states_at_the_fermi_level_per_eV_per_atom": 0.6, "mean_states_per_eV_per_atom_in_ranges_from_the_fermi_level": {"−1.5 to 0 eV": 0.85, "−0.3 to 0 eV": 0.62, "0 to 0.3 eV": 0.7, "0 to 1.5 eV": 0.59}, "shares_at_the_fermi_level_percent": {"Ni 3d": 32, "Y 4d": 31, "Ga 4p": 29, "Ga 4s": 2, "the rest": 7}, "states_at_the_fermi_level_per_eV_per_atom_of_its_element": {"Y 4d": 0.68, "Ni 3d": 0.52, "Ga 4s": 0.031, "Ga 4p": 0.47}}, "structure": {"cell": {"a": 3.793, "b": 4.139, "c": 24.543}, "sites": [["Y", "2a", 0, 0, 0], ["Y", "4j", 0.5, 0, 0.3518], ["Ni", "4i", 0, 0, 0.2526], ["Ni", "4j", 0.5, 0, 0.0986], ["Ga", "4i", 0, 0, 0.4481], ["Ga", "4j", 0.5, 0, 0.1962]], "relaxed_in": "r²SCAN", "starting_structure": "a calculated one from the Alexandria database"}, "ground_state": {"method": "r²SCAN", "program": "our DFT code", "energy_above_hull_meV_per_atom": 44, "magnetic_order": "ferromagnetic", "kind_of_order_is_decided_in_this_method": false}, "notes_on_the_results": {"notes": ["Within 1.5 eV of the Fermi level the density of states, per eV and atom and averaged over about 0.1 eV, is highest (2.51) at the lower end of that range. Within 1.5 eV of the Fermi level it is lowest (0.42) at the upper end of that range.", "The remaining notes are on the crystal's structure and ground state.", "The magnetic order is undecided, since the lowest states are too close to rank with confidence. DFT often gives a metal weak moments that the real one lacks, so this one's may not be real."]}, "run_times": {"this_property": ["Our DFT code, r²SCAN single point with density of states (11 atoms, 10×10×10 k-mesh, 18×18×18 k-mesh for the density of states, spin-polarised): 3.0 min on 16 vCPUs (AMD EPYC)."]}}